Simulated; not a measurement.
{"film": "amorphous InGaZnO₄ of low density (5.24 g/cm³)", "defect": "an oxygen vacancy", "method": "Plane-wave PAW DFT in VASP 6.6.1, with the potentials In_d, Ga_d_GW, Zn, O and H, at 450 eV, in a periodic amorphous cell of about 72 metal atoms, made self-consistent at the one k-point (¼, ¼, ¼). Each run begins with a rough one in PBEsol, which in a charged cell gives a BRMIX warning, as it starts from neutral atoms. Every run is a single point at a structure that r²SCAN relaxed in our DFT code, in a cell that a learned potential had quenched. A defect's structure is a minimum from a search about one site. It needn't be the lowest there, nor its charge the stable one. The cell has one defect for about 100 O, and a uniform background cancels any charge. Its O are matched to the perfect film's by the least movement, which also names any vacant site, and a distance from the defect is from the nearest of that site and its H. r²SCAN and LAK are meta-GGAs, and HSE06 is a screened hybrid. A quadrupole coupling, as NMR sees it, is C_Q = eQV_zz/h, where V_zz is the largest principal value in size of the electric field gradient at the nucleus, with the atoms at rest and no spin. η is that tensor's asymmetry, from 0 to 1, and near 1 the sign of C_Q means little. Q is 2.85783 for ²H, −25.58 for ¹⁷O, 772 for ¹¹⁵In, 107 for ⁷¹Ga and 122 for ⁶⁷Zn, in mb (Pyykkö, Mol. Phys. 116, 1328, 2018), the last good to 8%. The cores are frozen, so their polarisation is left out. The atoms described are any H, any hydroxyl's O, the nearest metal to any H on metal and, where electrons are trapped, the nearby metal or pair of metals whose spheres gain most s electrons in r²SCAN. Beside an H, those must also match the metals that hold the electrons in our DFT code. If that leaves no O or no metal, the most changed one is added, which is that within 4 Å whose 1s level the defect moves most, up or down. In, Ga and Zn count as bonded to O within 2.65, 2.35 and 2.5 Å, and to H within 2.45, 2.2 and 2.25, and H to O within 1.3.", "film's_making": "The film is modelled by 8 cubic, periodic and stoichiometric cells of 168 atoms, with no surface and no hydrogen of their own. A learned potential cooled each from a melt, at 10 K/ps from 1,900 to 700 K, in a swollen box that it then released, which left it less dense, with wider voids. r²SCAN relaxed the cells to zero pressure, though a cube keeps a shear stress of about 1 GPa, and aged them: it put a vacancy (neutral, and +2) or a proton at each O, or a hydride beside each metal atom, relaxed, undid that and relaxed again, and kept any form that was over 0.04 eV lower with no O–O or metal–metal bond. A wider search can still find lower ones. A sputtered or ALD film isn't made so, and its structure may differ.", "known_errors": "Against PySCF's r²SCAN with all electrons in 11 small molecules, the gradients at In, Ga and Zn were on average 10 to 12% too small with the usual potentials, and 2 to 4% with semicore ones, which free the next s and p shells. With either they were about 4% too small at O, and 3% too large at H. In four cells of amorphous InGaZnO₄, semicore potentials raised In's by 10%, Ga's by 9% and Zn's by 4%. No value here is corrected for that. In five defects' cells with the usual potentials, a cutoff of 600 eV or four k-points moved an element's in r²SCAN by under 1% on average. No larger cell was tried, and no second code has repeated a film.", "lab_check": "Against seven measured couplings of Zn, Ga and O in crystalline oxides and hydroxides, r²SCAN's median miss was 20%, which misses our bar of 15%, LAK's 20% and HSE06's 18%. r²SCAN's were 20 to 26% too small at three Ga, 43% at the one Zn, and up to 17% too large at three O. With semicore potentials, which we tried afterwards, its median miss was 18%. We found none at In or H, or in a film.", "series": "Quadrupole couplings: oxygen vacancies in amorphous InGaZnO₄ of low density (5.24 g/cm³)", "cell": {"name": "cell 3, site 140", "atoms_with_no_defect": "In24 Ga24 Zn24 O96", "side_Å": 13.47, "film's_density_g/cm³": 5.24}, "charge": "0", "metals_about_the_vacant_site_in_the_perfect_film": "Ga2Zn", "atoms_within_4_Å_of_the_defect_or_described_below,_by_their_numbers_in_this_cell,_xyz_in_Å": "the vacant site: 0.00 0.00 0.00; Ga 34: -0.84 1.15 0.94; Ga 46: 0.61 -1.43 0.90; Zn 70: 1.12 1.47 -0.41; O 133: -1.12 -0.69 1.54; O 158: 1.91 -0.11 1.16; O 159: 1.11 -2.11 -0.73; O 105: 1.81 0.69 -2.04; Zn 49: 1.18 -1.05 -2.39; O 117: 0.22 1.72 2.60; O 140: -2.46 1.90 1.43; O 144: 0.85 -2.57 2.34; Zn 51: 1.82 0.58 3.06; O 93: 1.77 3.16 0.24; Ga 40: -2.22 -0.74 3.09", "nuclei": [{"nucleus": "¹⁷O of atom 133", "is": "the most changed O within 4 Å", "neighbours_(and_how_many_O_each_metal_has)": "Ga at 1.90 Å (4 O), Ga at 1.96 Å (3 O), Ga at 1.99 Å (4 O)", "from_the_defect_Å": 2.03, "in_the_perfect_film": "Ga at 1.82 Å (4 O), Ga at 1.85 Å (4 O), In at 2.29 Å (5 O)", "moved_from_there_Å": 0.86, "in_the_perfect_film_in_r²SCAN": {"C_Q_MHz": 4.69, "η": 0.28}, "C_Q_MHz": {"r²SCAN": -6.0, "LAK": -5.72, "HSE06": -6.19}, "η": {"r²SCAN": 0.91, "LAK": 0.87, "HSE06": 0.89}}, {"nucleus": "⁷¹Ga of atom 34", "is": "a metal with a share of the trapped electrons", "neighbours": "O at 1.85, 1.96 and 2.06 Å; nearest metal Zn at 2.41 Å", "from_the_defect_Å": 1.71, "in_the_perfect_film": "O at 1.82, 1.82, 1.85 and 1.95 Å; nearest metal Ga at 3.03 Å", "moved_from_there_Å": 0.7, "s_electrons_gained_in_r²SCAN": 0.17, "in_the_perfect_film_in_r²SCAN": {"C_Q_MHz": -18.3, "η": 0.99}, "C_Q_MHz": {"r²SCAN": -33.3, "LAK": -34.2, "HSE06": -35.2}, "η": {"r²SCAN": 0.58, "LAK": 0.56, "HSE06": 0.55}}, {"nucleus": "⁶⁷Zn of atom 70", "is": "a metal with a share of the trapped electrons", "neighbours": "O at 1.92, 1.93 and 2.37 Å; nearest metal Ga at 2.41 Å", "from_the_defect_Å": 1.9, "in_the_perfect_film": "O at 1.86, 1.93, 2.03 and 2.12 Å; nearest metal Ga at 2.77 Å", "moved_from_there_Å": 0.65, "s_electrons_gained_in_r²SCAN": 0.06, "in_the_perfect_film_in_r²SCAN": {"C_Q_MHz": 25.7, "η": 0.83}, "C_Q_MHz": {"r²SCAN": 32.9, "LAK": 33.8, "HSE06": 34.8}, "η": {"r²SCAN": 0.25, "LAK": 0.23, "HSE06": 0.2}}], "other_atoms_within_4_Å": {"columns": "the atom (and its neighbours), its distance from the defect in Å, C_Q in MHz in the perfect film in r²SCAN, the same here in r²SCAN, LAK and HSE06, and η here in r²SCAN", "rows": ["Ga 46 (4 O) 1.80 19.3 -18.6 -18.5 -19.2 0.83", "O 158 (InGaZn2) 2.24 1.56 -3.11 -2.98 -3.31 0.17", "O 159 (GaZn2) 2.49 -3.62 -5.45 -5.15 -5.63 0.95", "O 105 (InZn2) 2.81 4.42 4.92 4.37 5.19 0.32", "Zn 49 (4 O) 2.86 42.4 35.5 36.1 36.2 0.54", "O 117 (Ga2Zn2) 3.13 2.23 -2.11 -2.04 -2.15 0.93", "O 140 (Ga2Zn) 3.42 -5.70 -3.80 -3.51 -4.05 0.77", "O 144 (InGa2) 3.58 6.12 6.27 5.83 6.51 0.07", "Zn 51 (4 O) 3.61 13.3 14.2 14.4 14.5 0.93", "O 93 (InZn2) 3.63 3.57 4.00 3.60 4.26 0.67", "Ga 40 (4 O) 3.88 -16.1 -7.2 -7.3 -7.9 0.45"]}, "run_times": ["r²SCAN ground state, with core levels and field gradients, in VASP, 2 runs (167 to 168 atoms): 739 to 925 s each on 16 vCPUs (AMD EPYC, Intel Xeon).", "LAK ground state, with core levels and field gradients, in VASP (167 atoms): 786 s on 16 vCPUs (AMD EPYC).", "HSE06 ground state, with core levels and field gradients, in VASP (167 atoms): 4,349 s on 16 vCPUs (AMD EPYC)."]}